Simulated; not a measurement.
{"step": "cyclo[C(CH2CH3)(O)CHCHCHCH]* → cyclo[C(CH2CH3)(O)CHCCHCH]* + H*", "face": "Rh(211)", "about": "Part of a network of reactions for the thermal atomic layer deposition of Rh on itself. The slab was cut from the crystal at rev-vdW-DF2's lattice (a = 3.811 Å), and is 8.4 Å thick, with its lowest 50% of atoms held. It has (111) terraces three atoms wide, between (100) steps. In rev-vdW-DF2's tests of this slab with Cl, CO and an adatom, a finer k-mesh than the energies' moved an energy of adsorption by up to 0.02 eV (1.3%), a wider cell (where the site was the same) by 0.006 eV (0.4%), and more held layers by 0.03 eV (1.7%), where the percentages are of those energies' mean size. The clean slab has no moment in rev-vdW-DF2, but r²SCAN+rVV10 has a magnetic state that is 2 meV an atom lower, which isn't used.", "method": "Plane-wave PAW DFT in our DFT code. rev-vdW-DF2 made the structures and vibrations, from starts that learned potentials proposed, and r²SCAN+rVV10, optB88-vdW and RPBE are single points on those structures. optB88-vdW is close kin to rev-vdW-DF2, so their agreement shows little, and RPBE has no dispersion, so it binds large fragments too weakly. A star marks what is adsorbed. Each fragment is alone in its cell on a clean face, where a film that grows is crowded and rough. Energies are electronic, with no zero-point energy unless they say so. The slab is Rh72, with its lowest 36 atoms held, in a cell of 1.07 nm² by 27.5 Å, with a dipole correction. Its k-mesh is 2×2 shifted for structures and 3×3 for energies, which are extrapolated from a Gaussian smearing of 0.2 eV. Each energy had a search for lower electronic states. rev-vdW-DF2's also tested for a magnet, and the other methods have spin only where it found one. Wavenumbers are with the slab held still, so by the reduced mass the stretch of a bond to one of its atoms is too low, by up to about half where that atom is much the lighter. Reactants and products are each at their lowest found, and apart, from runs that aren't among those timed here. Atoms count as bonded within 1.22 times the sum of their covalent radii plus 0.1 Å, and hollows of different stacking aren't told apart.", "search": "The learned potential PET-MAD began 18 scans and 40 guesses with the bonds half made, and refined the lowest, which it also tried at 24 other places. Another learned potential climbed from 32 copies of the lowest tops. DFT tried 3 of the lowest paths, and a lower one may exist. Moves between sites and conformers are taken to be faster than the step. One calculator jumped between all these structures, which is the likely cause of any warning on its trajectory's energy.", "known_errors": ["Against 15 barriers of small molecules on Ru, Rh, Ir and NiAl, derived from measurements (three are those of functionals that match molecular beams, one of them RPBE), the mean absolute error was 0.41 eV (46% of the mean size) in rev-vdW-DF2, 0.50 (55%) in r²SCAN+rVV10, 0.35 (39%) in optB88-vdW and 0.16 (18%) in RPBE. On average rev-vdW-DF2 put the 7 from the gas 0.56 eV (77%) too low, the 5 splittings on the surface 0.29 eV (31%) too low and the 3 recombinations 0.28 eV (22%) too high. In rev-vdW-DF2, 29 differences between them of over 0.2 eV (0.87 on average) were 58% off, and 86% had the right sign. So rev-vdW-DF2 missed our pass mark (0.2 eV and 25%, with differences under 50% off and 85% right in sign). RPBE met it. Trends between faces are barely tested. No measured case had a halogen, a precursor or a large ligand, or was on Mo or a silicide.", "A random 162 steps were searched again on PET-MAD alone, about three times as hard and from another seed. In rev-vdW-DF2 its top was over 0.1 eV lower (about 14% of a typical barrier) in 24, and that much higher in 11. Only 10 of the lower ones were converged saddles that lead to the products, and those were at most 0.5 eV lower.", "As a test of the program alone, VASP made r²SCAN+rVV10 single points on the same structures for 1099 steps of smaller fragments without spin. Its barriers differed from our DFT code's by a mean 0.004 eV (0.6% of their mean size), and by at most 0.03."], "outcome": "The top is a saddle that was converged on DFT's forces, with a negative curvature along its mode. DFT relaxations from its two sides gave the structures before and after it. Those could stop at 0.05 eV/Å, so either may be a shelf and no true minimum.", "top_above_the_reactants_eV": {"rev-vdW-DF2": 0.83, "r²SCAN+rVV10": 0.75, "optB88-vdW": 0.95, "RPBE": 1.19, "range": "0.44 eV, 47% of their mean size (0.20 eV without RPBE)"}, "reaction_energy_eV": {"rev-vdW-DF2": 0.21, "r²SCAN+rVV10": 0.05, "optB88-vdW": 0.3, "RPBE": 0.66, "range": "0.61 eV, 200% of their mean size (0.25 eV without RPBE)", "signs": "agree"}, "rates": {"about": "By transition-state theory, at kT/h over the highest in free energy of the top and the two sides, with no tunnelling, diffusion or count of equivalent paths. Where two fragments meet, a constant is per site, and is to be multiplied by both coverages. The adsorbate's atoms vibrate harmonically on a rigid slab, with imaginary modes and those under 50 cm⁻¹ raised to that, which understates the entropy of what is loosely bound.", "°C": [200, 300, 400], "forward": {"rev-vdW-DF2_zero_point_change_to_the_top_eV": -0.18, "rev-vdW-DF2_prefactor_over_the_top_at_300_°C_per_s": "6.4e+12", "log10_rate_constant_per_s": {"rev-vdW-DF2": [5.8, 7.1, 8.0], "r²SCAN+rVV10": [6.7, 7.8, 8.6], "optB88-vdW": [4.6, 6.1, 7.2], "RPBE": [2.0, 4.0, 5.4], "range": [4.7, 3.8, 3.2], "range_without_RPBE": [2.1, 1.7, 1.4]}}, "backward": {"rev-vdW-DF2_zero_point_change_to_the_top_eV": 0.0, "rev-vdW-DF2_prefactor_over_the_top_at_300_°C_per_s": "9.5e+12", "log10_rate_constant_per_s": {"rev-vdW-DF2": [6.3, 7.5, 8.4], "r²SCAN+rVV10": [5.5, 6.8, 7.8], "optB88-vdW": [6.0, 7.3, 8.2], "RPBE": [7.3, 8.3, 9.0], "range": [1.8, 1.5, 1.2], "range_without_RPBE": [0.8, 0.7, 0.6]}}}, "in_rev-vdW-DF2": {"apart": {"cyclo[C(CH2CH3)(O)CHCHCHCH]*": "O to 2 Rh; C to 1 Rh (×4)", "cyclo[C(CH2CH3)(O)CHCCHCH]*": "O to 2 Rh; C to 1 Rh (×3); C to 2 Rh", "H*": "H to 2 Rh"}, "along_the_path": {"before": {"eV_against_the_top_on_the_structures_mesh": -0.34, "parting_C14–H15_Å": 1.13, "bonded": "O to 2 Rh; C to 1 Rh (×3); C to 2 Rh; H to 1 Rh"}, "top": {"eV_against_the_top_on_the_structures_mesh": 0.0, "parting_C14–H15_Å": 1.6, "bonded": "O to 2 Rh; C to 1 Rh (×3); C to 2 Rh; H to 1 Rh"}, "after": {"eV_against_the_top_on_the_structures_mesh": -0.42, "parting_C14–H15_Å": 2.91, "bonded": "O to 2 Rh; C to 1 Rh (×3); C to 2 Rh; H to 3 Rh"}}, "at_the_top": {"bonds_to_the_slab_Å": {"O9–Rh(s)": [2.05, 2.11], "C10–Rh(s)": [2.13], "C12–Rh(s)": [2.18], "C14–Rh(s)": [2.06, 2.14], "H15–Rh(s)": [1.62], "C16–Rh(s)": [2.08]}, "own_bonds_Å": {"C1–C5": 1.53, "C5–C8": 1.54, "C8–O9": 1.45, "C8–C10": 1.54, "C10–C12": 1.44, "C12–C14": 1.49, "C8–C16": 1.54, "C14–C16": 1.49}, "bader_charge_e": -0.74, "bader_charges_e": {"C1": 0.03, "C5": 0.05, "C8": 0.45, "O9": -0.91, "C10": -0.11, "C12": -0.1, "C14": -0.18, "C16": -0.1}, "work_function_eV": {"clean": 5.15, "with_it": 4.43}, "d_band_centre_of_the_bonded_atoms_when_clean_eV": -1.78, "largest_move_of_a_slab_atom_Å": 0.2, "wavenumbers_cm-1": "743i 77 96 137 168 210 226 243 313 354 376 436 454 471 516 559 582 628 711 741 769 798 819 876 919 930 940 979 1009 1044 1091 1112 1134 1193 1240 1262 1292 1301 1366 1426 1448 1452 1874 2927 2938 2945 2962 2971 3009 3016 3039", "structure_Å": "C1 0.00 0.00 4.13; H2 0.19 1.06 3.91; H3 -1.07 -0.11 4.37; H4 0.57 -0.25 5.03; C5 0.42 -0.91 2.97; H6 1.49 -0.78 2.75; H7 0.27 -1.96 3.25; C8 -0.33 -0.68 1.65; O9 0.21 -1.68 0.75; C10 -1.86 -0.80 1.81; H11 -2.24 -1.38 2.66; C12 -2.51 0.39 1.33; H13 -3.41 0.84 1.76; C14 -1.49 1.20 0.62; H15 -1.75 2.73 1.03; C16 -0.15 0.74 1.09; H17 0.32 1.43 1.81; Rh(s) 0.49 -1.33 -1.31; Rh(s) -1.01 -3.15 0.03; Rh(s) -3.00 -1.35 0.10; Rh(s) -1.64 0.37 -1.35; Rh(s) -1.34 2.90 -0.53; Rh(s) 0.86 1.20 -0.67"}}, "run_times": ["a search for a fragment's poses with the learned potential PET-MAD (89 atoms): 585 s on 16 vCPUs (AMD EPYC).", "a search for a step's saddles with the learned potential PET-MAD (89 atoms): 919 s on 16 vCPUs (Intel Xeon).", "rev-vdW-DF2 search for a saddle and its ends in our DFT code, with the learned potential PET-MAD choosing the steps (89 atoms): 945 s on 16 vCPUs (AMD EPYC).", "rev-vdW-DF2 relaxation of a slab in our DFT code (72 atoms): 34 s on 16 vCPUs (AMD EPYC).", "rev-vdW-DF2 single point on a slab in our DFT code, with a search for lower electronic states, 3 runs (72 to 89 atoms): 21 to 731 s each on 16 vCPUs (AMD EPYC, Intel Xeon).", "r²SCAN+rVV10 single point on a slab in our DFT code, with a search for lower electronic states, 2 runs (72 to 89 atoms): 139 to 277 s each on 16 vCPUs (AMD EPYC).", "optB88-vdW single point on a slab in our DFT code, with a search for lower electronic states, 2 runs (72 to 89 atoms): 38 to 78 s each on 16 vCPUs (AMD EPYC).", "RPBE single point on a slab in our DFT code, with a search for lower electronic states, 2 runs (72 to 89 atoms): 29 to 52 s each on 16 vCPUs (AMD EPYC).", "searches for saddles and their ends with a learned potential, and not DFT (89 atoms): 22 s on one shared H100.", "rev-vdW-DF2 force constants of an adsorbate by finite differences in our DFT code, 3 runs (89 atoms): 784 to 1,417 s each on 16 vCPUs (AMD EPYC, Intel Xeon)."]}